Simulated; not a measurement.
{"material": "I4/mmm VNi₃(112) on R-3m Sb(0001)", "family": "joints between two conductors", "design": {"substrate": "Sb", "film": "VNi3", "fit": 1}, "method": "One abrupt interface between two stoichiometric slabs in vacuum, at 0 K, with the film strained to the substrate. Indices are on the axes of each space group's standard setting. Each crystal was relaxed beforehand in r²SCAN+rVV10 in VASP. The learned potential PET-MAD ranked its faces and endings, and with D3 chose the arrangement, and but for magnetic metals and some other magnets set the film's thinning and inner displacements and each slab's far face, which DFT holds as they are. r²SCAN+rVV10 in our DFT code (PAW, 480 eV, dipole correction) relaxed up to 6 Å on each side of the interface, and the same atoms of each slab alone, for up to three pairs of endings. The values are those of the pair with the highest work of separation less the cost of its two cuts, which is the potential's less what the bare slabs gain in DFT.", "check_against_measurements": {"summary": "The works were compared with published values for 30 pairs. The 6 pairs of solid elements, whose values rest on estimated surface energies, were 0.27 J/m² off (root mean square), but the 24 of a metal on a carbide, nitride or boride, mostly measured as liquid drops and then raised by 28% (the median by which the solid metals' calculated surface energies exceed their liquids' measured surface tensions), were 1.3 J/m² too high on average, and their differences hardly beat predicting none (1.15 against 1.26 J/m²). The work functions of 41 faces, nearly all of elements, were 0.31 eV off, and 0.11 eV too low on average. Works between other compounds, and the distance, are unchecked. About a fifth of the library was added after this comparison: most of its magnets, ordered alloys and semimetals, every crystal of over 24 atoms, and those with Pr, Nd or a noble gas.", "properties": {"work of separation": {"bar": "missed, with an error in a change of 1.18 J/m², against a bar of 0.45 and 1.44 for predicting no change", "least_change_taken_as_resolved": "1.45 J/m²"}, "contact potential": {"bar": "missed, with an error in a change of 0.41 eV, against a bar of 0.30 and 0.82 for predicting no change", "least_change_taken_as_resolved": "0.45 eV"}}}, "warnings": ["Nothing tests how far the two crystals would react in time, or whether this interface could be grown. Other faces, endings or oxygen contents can give very different values."], "caution": "Some of these results are doubtful; see the notes after them.", "substrate": {"formula": "Sb", "space_group": "R-3m", "lattice_lengths_A": [4.33, 4.33, 11.337], "face": "(0001)", "cells_in_the_ending": 1, "outer_planes_before_relaxing": "Sb, Sb at 1.5 Å", "bare_work_function_eV": 4.25}, "film": {"formula": "VNi3", "space_group": "I4/mmm", "lattice_lengths_A": [3.484, 3.484, 7.109], "face": "(112)", "cells_in_the_ending": 1, "outer_planes_before_relaxing": "VNi₃, VNi₃ at 2.0 Å", "on_the_relaxed_bare_face": "each element's outermost atom lies at a depth of 0.0 Å for Ni and 0.1 Å for V", "note": "The lattice lengths are the unstrained crystal's, and the bare levels the strained film's.", "bare_work_function_eV": 5.13}, "fit": "3 cells of VNi₃(112) on 4 of Sb(0001), with [11-1] along [1-210], in 64.9 Å² and 104 atoms; the film is strained by +1.5% and +0.1% in the plane and −0.3% along its normal", "values": {"work_of_separation_J_per_m2": 1.9, "shortest_distance_across_A": 2.51, "contact_potential_eV": 0.88}, "standard_errors": {}, "definitions": {"work_of_separation_J_per_m2": "The energy to part the interface into two relaxed slabs, with the film still strained.", "shortest_distance_across_A": "The shortest distance between an atom of the substrate and one of the film.", "contact_potential_eV": "The film's work function less the substrate's, on the bare faces that join."}, "search": ["the learned potential PET-MAD, with D3's dispersion, relaxed 32 placings, and has a work of separation of 2.11 J/m² for this one", "Sb ends, before relaxing and in one cell of its face, in Sb, Sb at 1.5 Å", "VNi₃ ends, before relaxing and in one cell of its face, in VNi₃, VNi₃ at 2.0 Å"], "other_endings": [], "bonding": "shortest distance across 2.51 Å (Ni–Sb, the film's atom first); contacts within 1.17 times their covalent radii and 0.7 Å of both atoms' shortest: Ni–Sb 13.9 per nm² at 2.51–2.62 Å, V–Sb 4.6 per nm² at 2.77–2.78 Å", "structure": {"cell_A": [[4.33, 0.0, 0.0], [0.0, 14.998, 0.0], [0.0, 0.0, 38.4]], "symbols": "Sb Sb Sb Sb Sb Sb Sb Sb Sb Sb Sb Sb Sb Sb Sb Sb Sb Sb Sb Sb Sb Sb Sb Sb Sb Sb Sb Sb Sb Sb Sb Sb V Ni Ni Ni V Ni Ni Ni V Ni Ni Ni V Ni Ni Ni V Ni Ni Ni V Ni Ni Ni V Ni Ni Ni V Ni Ni Ni V Ni Ni Ni V Ni Ni Ni V Ni Ni Ni V Ni Ni Ni V Ni Ni Ni V Ni Ni Ni V Ni Ni Ni V Ni Ni Ni V Ni Ni Ni V Ni Ni Ni", "substrate_atoms": 32, "positions_from_the_learned_potential_A": [[0.0, 0.01, 6.71], [2.17, 1.25, 8.21], [0.0, 2.5, 10.53], [2.16, 3.75, 12.02], [2.16, 1.25, 14.28], [0.01, 2.51, 15.81], [4.31, 14.97, 17.85], [2.1, 1.13, 19.52], [2.17, 3.75, 6.71], [0.0, 5.0, 8.21], [2.17, 6.25, 10.53], [4.33, 7.5, 12.02], [0.0, 5.0, 14.28], [2.14, 6.24, 15.84], [2.22, 3.72, 17.97], [0.07, 5.0, 19.56], [0.0, 7.5, 6.71], [2.17, 8.75, 8.21], [0.0, 10.0, 10.53], [2.16, 11.25, 12.02], [2.16, 8.75, 14.28], [0.02, 9.98, 15.81], [4.28, 7.51, 17.93], [2.08, 8.86, 19.51], [2.17, 11.25, 6.71], [0.0, 12.5, 8.21], [2.17, 13.75, 10.53], [4.33, 15.0, 12.02], [0.0, 12.5, 14.28], [2.14, 13.76, 15.8], [2.22, 11.29, 17.87], [0.11, 12.53, 19.49], [0.23, 10.03, 31.6], [0.22, 12.53, 31.69], [2.37, 11.3, 31.67], [2.37, 8.77, 31.67], [1.63, 12.53, 29.74], [1.65, 10.03, 29.7], [3.81, 8.79, 29.67], [3.81, 11.27, 29.67], [3.06, 10.03, 27.66], [3.05, 12.53, 27.68], [0.89, 11.28, 27.69], [0.89, 8.78, 27.69], [0.11, 12.53, 25.7], [0.12, 10.03, 25.68], [2.28, 8.78, 25.67], [2.28, 11.28, 25.67], [1.54, 10.03, 23.62], [1.51, 12.53, 23.68], [3.69, 11.29, 23.68], [3.7, 8.78, 23.68], [2.9, 12.53, 21.75], [2.95, 10.04, 21.65], [0.76, 8.77, 21.67], [0.77, 11.28, 21.68], [0.23, 5.03, 31.6], [0.22, 7.53, 31.69], [2.37, 6.3, 31.67], [2.37, 3.77, 31.67], [1.63, 7.53, 29.74], [1.65, 5.03, 29.7], [3.81, 3.79, 29.67], [3.81, 6.27, 29.67], [3.06, 5.03, 27.66], [3.05, 7.53, 27.68], [0.89, 6.28, 27.69], [0.89, 3.78, 27.69], [0.11, 7.54, 25.71], [0.12, 5.03, 25.69], [2.28, 3.78, 25.67], [2.28, 6.28, 25.67], [1.54, 5.03, 23.64], [1.53, 7.53, 23.65], [3.71, 6.29, 23.7], [3.7, 3.78, 23.7], [2.96, 7.51, 21.75], [2.95, 5.04, 21.69], [0.79, 3.77, 21.68], [0.8, 6.3, 21.66], [0.23, 0.04, 31.6], [0.22, 2.53, 31.69], [2.37, 1.3, 31.67], [2.37, 13.77, 31.67], [1.63, 2.53, 29.74], [1.65, 0.03, 29.7], [3.81, 13.79, 29.67], [3.81, 1.27, 29.67], [3.06, 0.03, 27.66], [3.05, 2.53, 27.68], [0.89, 1.28, 27.69], [0.89, 13.78, 27.69], [0.11, 2.53, 25.7], [0.12, 0.04, 25.67], [2.28, 13.79, 25.67], [2.28, 1.28, 25.67], [1.54, 0.04, 23.62], [1.53, 2.54, 23.65], [3.7, 1.29, 23.67], [3.69, 13.78, 23.67], [2.94, 2.57, 21.74], [2.95, 0.02, 21.65], [0.78, 13.78, 21.68], [0.75, 1.31, 21.66]], "relaxed_positions_A": [[0.0, 0.01, 6.71], [2.17, 1.25, 8.21], [0.0, 2.5, 10.53], [2.16, 3.75, 12.02], [2.16, 1.25, 14.28], [0.01, 2.53, 15.84], [4.31, 14.98, 17.87], [2.09, 1.18, 19.53], [2.17, 3.75, 6.71], [0.0, 5.0, 8.21], [2.17, 6.25, 10.53], [4.33, 7.5, 12.02], [0.0, 5.0, 14.28], [2.15, 6.27, 15.89], [2.22, 3.74, 17.94], [0.07, 4.97, 19.57], [0.0, 7.5, 6.71], [2.17, 8.75, 8.21], [0.0, 10.0, 10.53], [2.16, 11.25, 12.02], [2.16, 8.75, 14.28], [0.03, 10.01, 15.84], [4.27, 7.48, 17.95], [2.06, 8.87, 19.55], [2.17, 11.25, 6.71], [0.0, 12.5, 8.21], [2.17, 13.75, 10.53], [4.33, 15.0, 12.02], [0.0, 12.5, 14.28], [2.14, 13.78, 15.83], [2.22, 11.28, 17.9], [0.15, 12.57, 19.52], [0.21, 10.03, 31.64], [0.19, 12.53, 31.73], [2.35, 11.3, 31.71], [2.35, 8.76, 31.71], [1.6, 12.53, 29.77], [1.62, 10.03, 29.74], [3.79, 8.79, 29.71], [3.79, 11.27, 29.71], [3.03, 10.03, 27.7], [3.03, 12.53, 27.72], [0.87, 11.28, 27.72], [0.87, 8.78, 27.72], [0.09, 12.53, 25.74], [0.11, 10.03, 25.71], [2.27, 8.78, 25.7], [2.26, 11.28, 25.71], [1.54, 10.04, 23.66], [1.5, 12.53, 23.71], [3.67, 11.28, 23.71], [3.7, 8.78, 23.71], [2.88, 12.51, 21.77], [2.95, 10.04, 21.69], [0.76, 8.78, 21.69], [0.77, 11.27, 21.71], [0.21, 5.03, 31.64], [0.19, 7.53, 31.73], [2.35, 6.3, 31.71], [2.35, 3.76, 31.71], [1.6, 7.53, 29.77], [1.62, 5.03, 29.74], [3.79, 3.79, 29.71], [3.79, 6.27, 29.71], [3.03, 5.03, 27.7], [3.03, 7.53, 27.72], [0.87, 6.28, 27.72], [0.87, 3.78, 27.72], [0.1, 7.53, 25.74], [0.11, 5.03, 25.72], [2.27, 3.78, 25.71], [2.27, 6.28, 25.7], [1.55, 5.03, 23.66], [1.52, 7.53, 23.66], [3.71, 6.29, 23.72], [3.7, 3.78, 23.73], [2.99, 7.5, 21.78], [2.97, 5.03, 21.7], [0.81, 3.78, 21.7], [0.83, 6.28, 21.67], [0.21, 0.03, 31.64], [0.19, 2.53, 31.73], [2.35, 1.3, 31.71], [2.35, 13.76, 31.71], [1.6, 2.53, 29.77], [1.62, 0.03, 29.74], [3.79, 13.79, 29.71], [3.79, 1.27, 29.71], [3.03, 0.03, 27.7], [3.03, 2.53, 27.72], [0.87, 1.28, 27.72], [0.87, 13.78, 27.72], [0.1, 2.52, 25.74], [0.11, 0.03, 25.7], [2.26, 13.78, 25.7], [2.27, 1.28, 25.7], [1.54, 0.03, 23.64], [1.52, 2.53, 23.69], [3.69, 1.28, 23.69], [3.67, 13.78, 23.69], [2.94, 2.58, 21.78], [2.93, 0.01, 21.66], [0.77, 13.77, 21.71], [0.75, 1.3, 21.68]], "largest_force_eV_per_A": 0.014}, "notes_on_the_results": {"warnings": ["Sb has few states at its Fermi level, which its faces, strain or doping can therefore move, and it's calculated without spin–orbit coupling."]}, "run_times": ["structure search with the learned potential PET-MAD and D3 (104 atoms): 164 s on 16 vCPUs (AMD EPYC).", "r²SCAN+rVV10 relaxation of a slab in our DFT code, 3 runs (32 to 104 atoms): 29 to 387 s each on 16 vCPUs (AMD EPYC).", "r²SCAN+rVV10 single point of a slab in our DFT code (104 atoms): 434 s on 60 vCPUs (Intel Xeon).", "r²SCAN+rVV10 single point of a slab in our DFT code, 2 runs (32 to 72 atoms): 66 to 223 s each on 16 vCPUs (AMD EPYC)."]}